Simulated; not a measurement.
{"formula": "Ca7CuPt2O12", "space_group": "C2", "property": "surface energy and band edges", "of": {"face": "(2 2 -1)", "terminations": ["O (out of CaCuO), with Ca at 0.59 Å, Ca at 1.19 Å, O at 1.27 Å and CaO at 1.57 Å beneath it as cut", "O, with O at 0.40 Å, CaO at 0.58 Å, CaPt at 1.06 Å, CaCu (out of CaCuO) at 1.42 Å and O at 1.68 Å beneath it as cut"]}, "method": {"name": "r²SCAN on a slab, with HSE06 for the band edges that are marked so", "program": "dft"}, "notes": ["Those differ slightly, which adds to the error of any difference between the runs, and can by itself fail a check.", "The cut isn't flat, but goes round some atoms.", "The cut breaks 29.7 Ca–O (2.29 to 2.83 Å) and 1.1 Pt–O (2.04 Å) bonds per nm², for the two new faces together.", "The slab's two sides differ, so its energy and stress are their means, and any pair of numbers is in the order of the terminations.", "The slab is bare and stoichiometric. A learned potential (PET-OMat) chose its cut and starting positions, from which r²SCAN relaxed it, with its middle held.", "The values leave out spin–orbit coupling.", "The remaining notes are on the crystal's structure and ground state.", "r²SCAN binds monovalent Cu in oxides too weakly against divalent Cu and the metal, by about 0.1 eV for each Cu atom in our test against measurement. So it makes Cu₂O unstable against CuO and Cu, though the real one is stable.", "r²SCAN can choose the wrong magnetic order, or give one to a crystal that really has none."], "caution": "Some of these results are doubtful; see the notes after them.", "values": {"mean_surface_energy_J_per_m2": null, "ionisation_energy_eV": null, "electron_affinity_eV": null}, "structure": {"cell": {"a": 9.145, "b": 9.311, "c": 6.487, "beta": 91.1}, "sites": [["Ca", "2a", 0, 0, 0], ["Ca", "2a", 0, 0.3582, 0], ["Ca", "2b", 0, 0.2104, 0.5], ["Ca", "4c", 0.1808, 0.6836, 0.1341], ["Ca", "4c", 0.1867, 0.5415, 0.6322], ["Cu", "2b", 0, 0.8036, 0.5], ["Pt", "4c", 0.246, 0.8693, 0.75], ["O", "4c", 0.0641, 0.4741, 0.3034], ["O", "4c", 0.0557, 0.7645, 0.793], ["O", "4c", 0.1359, 0.0518, 0.6868], ["O", "4c", 0.1372, 0.1878, 0.1822], ["O", "4c", 0.2131, 0.8038, 0.456], ["O", "4c", 0.2375, 0.4274, 0.9505]], "relaxed_in": "r²SCAN", "starting_structure": "a measured one from the Crystallography Open Database", "slab": {"atoms": 132, "thickness_A": 17.6, "surface_cell": {"a": 6.53, "b": 14.44, "gamma": 91.2}}}, "ground_state": {"method": "r²SCAN", "program": "dft", "energy_above_hull_meV_per_atom": 15, "magnetic_order": "ferromagnetic", "kind_of_order_is_decided_in_this_method": false}, "notes_on_the_results": {"notes": ["The slab, or the cell that it's set against, may not have kept the crystal's state of spins and orbitals, since the slab has under a quarter of that cell's gap. So its figures are unreliable, and none is given as a value.", "The remaining notes are on the crystal's structure and ground state.", "The magnetic order is undecided, since the lowest states are too close to rank with confidence.", "The gap depends on the order: in r²SCAN and on the same k-points, another state, with opposed spins and no net moment, has a gap that is 0.10 eV wider.", "Without a U, the gap in r²SCAN of a compound with moments on an open d shell can be several times too narrow."], "on_the_method": {"known_error": "None applies, since it gives no value."}}, "run_times": {"this_property": ["The learned potential PET-OMat, first guess at the structure, which DFT may not use (22 atoms): 16 s on 4 vCPUs (AMD EPYC).", "The learned potential PET-OMat, screening and relaxations of candidate slabs, 6 runs (at most 96 atoms): from 72 s (1 face) to 10 min (14 faces) on 16 vCPUs, summing to 19 min.", "r²SCAN single point, with its SCF unconverged (110 atoms, 12 k-points, spin-polarised, cell with vacuum): 55 min on 16 vCPUs (AMD EPYC).", "r²SCAN single point, 2 runs (110 atoms, spin-polarised, cell with vacuum): 77 min (12 k-points) and 81 min (54 k-points) on 32 vCPUs.", "r²SCAN single point (66 atoms, 81 k-points, spin-polarised, cell with vacuum): 86 min on 16 vCPUs (AMD EPYC).", "r²SCAN single point, 29 runs (spin-polarised): from 19 s (22 atoms, 72 k-points) to 18 min (110 atoms, 54 k-points, cell with vacuum) on 16 vCPUs (AMD EPYC), summing to 1.9 h.", "r²SCAN single point, 6 runs (spin-polarised, cell with vacuum): from 7.9 min (66 atoms, 81 k-points) to 22 min (132 atoms, 36 k-points) on 32 vCPUs (AMD EPYC), summing to 97 min.", "r²SCAN relaxation in a fixed cell, 6 runs (spin-polarised, cell with vacuum): from 89 s (44 atoms, 9 k-points, 6 steps) to 17 min (88 atoms, 18 k-points, 5 steps) on 16 vCPUs (AMD EPYC), summing to 41 min.", "r²SCAN relaxation in a fixed cell (132 atoms, 18 k-points, spin-polarised, cell with vacuum, 6 steps): 23 min on 32 vCPUs (AMD EPYC).", "r²SCAN single point with band energies, 2 runs (spin-polarised, cell with vacuum): 6.2 min (66 atoms, 25 k-points, bands at 20 k-points) and 13 min (110 atoms, 20 k-points, bands at 17 k-points) on 16 vCPUs (AMD EPYC).", "r²SCAN single point with band energies (22 atoms, 32 k-points, bands at 1 k-point, spin-polarised): 41 s on 4 vCPUs (AMD EPYC).", "r²SCAN single point with band energies (132 atoms, 36 k-points, bands at 17 k-points, spin-polarised, cell with vacuum): 28 min on 32 vCPUs (AMD EPYC).", "HSE06 single point (22 atoms, 32 k-points, spin-polarised): 68 s on 16 vCPUs (AMD EPYC).", "HSE06 single point (44 atoms, 9 k-points, spin-polarised, cell with vacuum): 75 min on 16 vCPUs (AMD EPYC).", "HSE06 single point (88 atoms, 8 k-points, spin-polarised, cell with vacuum): 4.4 h on 32 vCPUs (Intel Xeon).", "HSE06 single point, unfinished (66 atoms, 6 k-points, spin-polarised, cell with vacuum): 5.0 h on 16 vCPUs (AMD EPYC).", "Together these used 495 vCPU-hours.", "These runs were for 9 cuts of its faces together."]}}